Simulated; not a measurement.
{"formula": "Rb6O(AsO4)Cl", "space_group": "F-43m", "property": "electric field gradients and quadrupole couplings", "method": {"name": "r²SCAN+rVV10", "program": "dft", "known_error": "In our tests on 74 crystals, 83 quadrupole couplings of various elements lay typically 10% from the measured ones, and within 25% four times in five, though small ones can be far off."}, "notes": ["The gradients are for atoms at rest. Vzz is the tensor's principal value of largest size. A coupling is the size of eQVzz/h, for the isotope's tabulated quadrupole moment Q (Stone, IAEA, INDC(NDS)-0833, 2021). A site's number counts its element's sites in the structure's order.", "The remaining notes are on the crystal's structure and ground state.", "The gap in r²SCAN+rVV10 is typically 20 to 30% too narrow, by our tests."], "values": {"sites": {"Rb": {"Vzz_1e21_V_per_m2": 9.94, "asymmetry": 0.59, "Vzz_axis": "along ⟨110⟩", "isotope": "87Rb", "quadrupole_coupling_size_MHz": 32.1, "highest_NQR_line_MHz": 16.9}, "As": {"Vzz_1e21_V_per_m2": 0.0}, "O1": {"Vzz_1e21_V_per_m2": 0.0}, "O2": {"Vzz_1e21_V_per_m2": 12.3, "asymmetry": 0.0, "isotope": "17O", "quadrupole_coupling_size_MHz": 7.6, "highest_NQR_line_MHz": 2.28}, "Cl": {"Vzz_1e21_V_per_m2": 0.0}}}, "structure": {"cell": {"a": 11.068}, "sites": [["Rb", "24f", 0.24, 0, 0], ["As", "4c", 0.25, 0.25, 0.25], ["O", "4a", 0, 0, 0], ["O", "16e", 0.3386, 0.3386, 0.3386], ["Cl", "4d", 0.75, 0.75, 0.75]], "relaxed_in": "r²SCAN+rVV10", "starting_structure": "a calculated one, made by putting other elements into a structure from the Materials Project or the Crystallography Open Database and relaxing it with the learned potential PET-OMat"}, "ground_state": {"method": "r²SCAN+rVV10", "program": "dft", "energy_above_hull_meV_per_atom": 67, "magnetic_order": "none"}, "run_times": {"this_property": ["r²SCAN+rVV10 single point with electric field gradients (13 atoms, 5×5×5 k-mesh): 25 s on 4 vCPUs (Intel Xeon)."]}}